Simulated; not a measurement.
{"formula": "La2Y2Co", "space_group": "C2/m", "property": "Bader charges", "method": {"name": "r²SCAN, with Bader's analysis of the density", "program": "our DFT code", "known_error": "In our tests on over 100 crystals, our DFT code's and VASP's mean charges of an element differed by 0.01 e in the median, and by about 0.3 e at most, in perchlorates, where our DFT code's match a calculation with all the electrons."}, "notes": ["Sites are numbered by element in the order of the structure's list, and are given only where an element's atoms differ by 0.05 e or more.", "A Bader charge is not an oxidation state: in a salt it's usually smaller, and in an alloy it also counts how the atoms share the space.", "Our own script averages the atoms' charges, and gives any maximum of the density on a bond between two like atoms of a non-metal or metalloid to those atoms.", "Electrons between the atoms, as in an electride, count as an atom's unless the density has a maximum there.", "The remaining notes are on the crystal's structure and ground state.", "r²SCAN puts the magnetic metals Cr, Fe and Co too low in energy beside many of their compounds, so one that has been made can seem unstable, most of all where that element is among its competing phases."], "caution": "The crystal's structure or ground state is in some doubt; see the notes after the results.", "values": {"mean_charges_e": {"La": 0.55, "Y": 0.54, "Co": -2.18}, "charges_of_unlike_sites_e": {"Y1": 0.49, "Y2": 0.6}, "mean_basin_volumes_Å3": {"La": 32.7, "Y": 29.8, "Co": 29.7}}, "structure": {"cell": {"a": 24.334, "b": 4.103, "c": 6.194, "beta": 89.3}, "sites": [["La", "4i", 0.0532, 0, 0.2597], ["La", "4i", 0.3107, 0, 0.5582], ["Y", "4i", 0.1876, 0, 0.9585], ["Y", "4i", 0.4291, 0, 0.2332], ["Co", "4i", 0.1277, 0, 0.5901]], "relaxed_in": "r²SCAN", "starting_structure": "a calculated one from the Alexandria database"}, "ground_state": {"method": "r²SCAN", "program": "our DFT code", "energy_above_hull_meV_per_atom": 75, "magnetic_order": "ferromagnetic"}, "notes_on_the_results": {"notes": ["The remaining notes are on the crystal's structure and ground state.", "DFT often gives a metal weak moments that the real one lacks, so this one's may not be real."]}, "run_times": {"this_property": ["Our DFT code, r²SCAN single point with Bader charges (10 atoms, 336 k-points, spin-polarised): 73 s on 16 vCPUs (AMD EPYC)."]}}